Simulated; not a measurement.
{"formula": "Ta3W2Mo3", "space_group": "Immm", "property": "optical response and colour of a metal", "method": {"name": "r²SCAN", "program": "dft", "known_error": "In our tests on 21 metals, its reflectance near 633 nm missed the measured one by 4 percentage points in the median, but by 19 to 28 in copper, TiN and AuAl₂, and in an earlier test by 38 in VN."}, "notes": ["The spectrum is that of independent particles, without local fields or spin–orbit coupling. The free electrons' damping isn't calculated, but taken as 0.1 eV. The transitions between bands are smeared by 0.1 eV, and their lifetimes, which would smooth peaks and dips, are left out.", "A reflectance is a flat surface's at normal incidence, and the colour is that of its mirror reflection in daylight. They and ε are means over polarisations. The film is free-standing and has that mean ε, and the sunlight is AM1.5G. The sphere is far smaller than the wavelength, and a value for a range is a mean over photon energy.", "The lowest plasmon is taken as the first energy at which ε₁ rises through zero with an ε₂ under 2, or under 5 if that zero is sharp. The strongest peak of energy loss can lie far higher. Over 8 eV ε₁ often grazes zero, so the plasmon can be many eV wide, and another zero could have counted. Its energy hasn't been tested against measurement."], "caution": "The crystal's structure or ground state is in some doubt; see the notes after the results.", "structure": {"cell": {"a": 3.2, "b": 4.523, "c": 18.177}, "sites": [["Ta", "2a", 0, 0, 0], ["Ta", "4j", 0.5, 0, 0.3756], ["W", "4i", 0, 0, 0.2473], ["Mo", "2c", 0.5, 0.5, 0], ["Mo", "4j", 0.5, 0, 0.1281]], "relaxed_in": "r²SCAN", "starting_structure": "a guess, made by putting other elements into another crystal's structure, and relaxing or resizing it with learned potentials"}, "values": {"unscreened_plasma_energy_of_free_electrons_eV": 6.69, "least_unscreened_plasma_energy_over_polarisations_eV": 5.52, "polarisation_of_plasmon_and_onset": "along b", "lowest_plasmon_eV": 15.26, "interband_onset_eV": null, "reflectance_percent": {"450 nm": 53, "550 nm": 55, "633 nm": 59, "650 nm": 60}, "permittivity_at_633_nm": {"ε1": -3.2, "ε2": 25}, "interband_ε2": {"0.5 eV": 44, "0.75 eV": 32, "1 eV": 37, "1.25 eV": 31, "1.5 eV": 31, "2 eV": 23, "3 eV": 21, "5 eV": 20}, "plasmonic_quality_−ε1/ε2_at_633_nm": 0.13, "colour_CIELAB": {"L*": 79, "a*": 2, "b*": 3, "C*": 3}, "sunlight_absorbed_by_an_opaque_piece_percent": 36, "daylight_through_a_10_nm_film_percent": 19, "width_of_hyperbolic_range_eV": 0.0, "absorption_of_a_small_sphere_in_water_um2_per_um3": {"400 to 700 nm": 11, "700 to 1350 nm": 4.2}, "mean_interband_ε2_from_800_to_2500_nm": 34}, "ground_state": {"method": "r²SCAN", "program": "dft", "energy_above_hull_meV_per_atom": 0, "magnetic_order": "none"}, "notes_on_the_results": {"notes": ["The free electrons' plasma energy is 6.69 eV (7.1 along a, 7.3 along b and 5.5 along c). The plasmon is given for light polarised along b, where the crystal conducts best. That polarisation's ε₁ first rises through zero at 2.05 eV, but with an ε₂ of 22 that is too damped to count as a plasmon. The lowest zero that is sharp, or has little loss, is the plasmon at 15.26 eV.", "For light polarised along b, the ε₂ of the transitions between bands is already over 1 at 0.3 eV, the lowest energy that is looked at, so no onset is given. A clear window, in which it stays under 1 just above the plasmon, is looked for only where the plasmon lies under 5 eV.", "At 633 nm, depending on the polarisation, it reflects 61% along a, 57% along b and 61% along c, a contrast of 4 points.", "The absorption of a small sphere of it in water has no strong, clear peak between 0.5 and 5 eV, but rises to 27 μm² per μm³ by 5 eV. The sphere's plasmon needs ε₁ near −3.5 and a small ε₂.", "From 2.05 eV to 2.32 eV, ε₁ is negative for one polarisation and positive for another, and that is the widest of several such stretches. But to count as hyperbolic it has to be larger in size than ε₂ in both, and no such range is 0.05 eV wide. Within that stretch it comes nearest at 2.16 eV, where ε is −1.6 + 22i along a, 1.6 + 21i along b and −1.6 + 23i along c.", "The remaining notes are on the crystal's structure and ground state.", "Learned potentials relaxed some other structures of this formula and put them higher, and DFT didn't calculate them, so one may still be lower."]}, "run_times": {"this_property": ["r²SCAN single point with independent-particle optics (8 atoms, 512 k-points, 80 empty bands): 20 min on 4 vCPUs (AMD EPYC)."]}}